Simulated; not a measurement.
{"formula": "Rh3Ir4", "space_group": "I4/mmm", "property": "plasma frequency and Fermi velocity", "method": {"name": "r²SCAN", "program": "The DFT code and BoltzTraP2 26.3.1", "known_error": "In our tests on 28 metals, its plasma frequencies missed the measured ones by 13% in the median and were mostly too high, most of all in the magnets Fe and FeSn, at 1.7 and 2.6 times the measured."}, "notes": ["BoltzTraP2 interpolated the bands from 1300 irreducible k-points. The sums over the Fermi surface are at 300 K, without spin–orbit coupling. The plasma frequency is Drude's, unscreened. All electrons are taken to have one mean free path λ, which isn't calculated. Correlations that make electrons heavier are left out."], "values": {"plasma_frequency_eV": 8.47, "rms_fermi_velocity_1e5_m_per_s": 6.46, "resistivity_times_mean_free_path_1e-16_ohm_m2": 4.69, "lowest_plasma_frequency_eV": 7.31, "highest_plasma_frequency_eV": 8.99, "resistivity_times_mean_free_path_along_best_axis_1e-16_ohm_m2": 4.09, "resistivity_times_mean_free_path_along_worst_axis_1e-16_ohm_m2": 6.67}, "structure": {"cell": {"a": 2.705, "c": 26.784}, "sites": [["Rh", "2a", 0, 0, 0], ["Rh", "4e", 0, 0, 0.2861], ["Ir", "4e", 0, 0, 0.1428], ["Ir", "4e", 0, 0, 0.4277]], "relaxed_in": "r²SCAN", "starting_structure": "a calculated one from the Alexandria database"}, "ground_state": {"method": "r²SCAN", "program": "dft", "energy_above_hull_meV_per_atom": 9, "magnetic_order": "none"}, "notes_on_the_results": {"notes": ["The plasma frequency is 8.99 eV in the ab plane and 7.31 along c, with a root mean square of 8.47. On their own k-mesh, these sums have 0.92 states per eV and atom at the Fermi level.", "The resistivity times λ is 4.09 × 10⁻¹⁶ Ω m² in the ab plane and 6.67 along c, with a harmonic mean of 4.69."]}, "run_times": {"this_property": ["r²SCAN single point with band energies, 2 runs (7 atoms, 400 k-points): 13 s (bands at 92 k-points) and 21 s (bands at 210 k-points) on 4 vCPUs (AMD EPYC).", "r²SCAN single point with band energies, 6 runs (7 atoms, 400 k-points): from 7 s (bands at 650 k-points) to 10 s (bands at 320 k-points) on 16 vCPUs (AMD EPYC), summing to 53 s.", "BoltzTraP2, band interpolation and Boltzmann transport, 4 runs (7 atoms, 17 bands): from 17 s (92 irreducible k-points) to 33 s (1,300 irreducible k-points) on 4 vCPUs (AMD EPYC), summing to 96 s.", "Together these used 23 vCPU-minutes."]}}